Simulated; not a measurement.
{"formula": "BaCo4InO7", "space_group": "P1", "property": "band gap", "method": {"name": "HSE06, without phonons or spin–orbit coupling", "program": "dft", "known_error": "In our tests on 44 magnetic insulators of 3d metals, HSE06 missed the measured gap, mostly an edge of absorption, by 0.7 eV on average, and was usually too wide."}, "notes": ["The least direct gap is taken within one spin.", "HSE06's band edges were sought on its k-mesh, at points where the ground state's bands lie at or near their edges, and where its own levels pointed to a narrower gap. So a place that symmetry doesn't fix is usually taken from those bands, and is only rough.", "HSE06 with spin–orbit coupling isn't set up here for magnets.", "Spin–orbit coupling, which is left out, may change this gap.", "Coordinates of k are in the reciprocal axes of the conventional cell.", "The remaining notes are on the crystal's structure and ground state.", "r²SCAN+U can choose the wrong magnetic order, or give one to a crystal that really has none.", "With a U, an order of the d orbitals can distort a crystal far more than it really does."], "caution": "The crystal's structure or ground state is in some doubt; see the notes after the results.", "values": {"band_gap_eV": 1.76, "gap_type": "between opposite spins", "valence_top_at": "zone-boundary point k = (0.5, 0, 0)", "conduction_bottom_at": "near k = (0.33, 0.12, 0.28)", "least_direct_gap_eV": 1.89, "least_direct_gap_at": "zone-boundary point k = (0.5, 0, 0)", "band_gap_with_spin_orbit_eV": null, "sizes_of_the_largest_moments_within_atomic_spheres_μB": {"Co": 2.85, "O": 0.22}}, "structure": {"cell": {"a": 6.215, "b": 6.236, "c": 10.156, "alpha": 90.29, "beta": 90.16, "gamma": 119.88}, "sites": [["Ba", "1a", 0, 0, 0], ["Ba", "1a", 0.3281, 0.6735, 0.5052], ["Co", "1a", 0.0117, 0.498, 0.8145], ["Co", "1a", 0.3216, 0.1593, 0.3152], ["Co", "1a", 0.4831, 0.9994, 0.8149], ["Co", "1a", 0.5051, 0.5236, 0.8196], ["Co", "1a", 0.6574, 0.3375, 0.5647], ["Co", "1a", 0.6698, 0.3347, 0.0654], ["Co", "1a", 0.8175, 0.6835, 0.3151], ["Co", "1a", 0.8534, 0.1817, 0.3157], ["In", "1a", 0.3238, 0.6789, 0.1246], ["In", "1a", 0.9985, 0.9971, 0.6232], ["O", "1a", 0.0056, 0.4437, 0.0039], ["O", "1a", 0.1391, 0.8365, 0.2319], ["O", "1a", 0.154, 0.8232, 0.7419], ["O", "1a", 0.1833, 0.3711, 0.2665], ["O", "1a", 0.1983, 0.3478, 0.7405], ["O", "1a", 0.3219, 0.1103, 0.5026], ["O", "1a", 0.4469, 0.0005, 0.0033], ["O", "1a", 0.541, 0.5504, 0.0022], ["O", "1a", 0.6609, 0.8676, 0.2483], ["O", "1a", 0.664, 0.3473, 0.7592], ["O", "1a", 0.6709, 0.3354, 0.2595], ["O", "1a", 0.6879, 0.8545, 0.7612], ["O", "1a", 0.7731, 0.6719, 0.5034], ["O", "1a", 0.8685, 0.2032, 0.5024]], "relaxed_in": "r²SCAN+U (U = 2.3 eV on Co)", "starting_structure": "a calculated one from the Materials Project"}, "ground_state": {"method": "r²SCAN+U", "program": "dft", "energy_above_hull_meV_per_atom": 17, "band_gap_eV": 0.74, "magnetic_order": "ferrimagnetic"}, "notes_on_the_results": {"notes": ["The valence top is in the spin of the positive moments, and the conduction bottom in the other.", "At their nearest, the two edges' k-points lie 0.24 Å⁻¹ apart.", "The remaining notes are on the crystal's structure and ground state.", "The crystal's relaxation moved far from the starting structure.", "The crystal's relaxation began in space group P6_3mc with 26 atoms in the primitive cell, and didn't keep that symmetry.", "Its opposed Co moments are equal, as in an antiferromagnet, and it counts as ferrimagnetic only because no symmetry relates their sites."]}, "run_times": {"this_property": ["HSE06 single point with band energies (26 atoms, 24 k-points, bands at 6 k-points, spin-polarised): 3.5 min on 16 vCPUs (AMD EPYC)."]}}